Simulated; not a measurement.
{"formula": "Rh6Cu5Sb", "space_group": "Cmmm", "property": "orbital make-up of the electronic states", "method": {"name": "r²SCAN, with Löwdin's projections of the states", "program": "our DFT code", "known_error": "In our tests on 61 crystals, our DFT code and VASP agreed within 0.05 eV on a centre and 1 point on a share nine times in ten, but another choice of orbitals often changes a share by 10 to 60% of itself, and typically moves a centre by 0.1 eV, or by 0.3 for an early metal's d and 0.7 for a metal's p."}, "notes": ["Our DFT code projects the states on free atoms' orbitals, made orthogonal by Löwdin's method, and our own script averages over energy, so counts and shares are approximate.", "A shell's centre is the mean energy of the middle 80% of its filled states, over all its element's atoms, and its marks are the means around their 10% and 90% points. Its count includes its share of the bonds, so a formally empty shell has one too.", "Energies are from the Fermi level, and states are counted down to −12 eV, or −17 for Sb 5s and Sb 5p. A shell may have gaps between its marks, so its centre is a mean and needn't be a level. Weight in a distant band can pull a mark far out, and the centre too.", "Densities of states are of both spins, and are converged to about 5%, except beside narrow peaks and in dips. Those at the Fermi level are averaged over about 0.1 eV, so beside a steep edge they take in its tail.", "The rest of the states lies in shells that aren't named, such as most elements' outer s, or in no orbital, as between the atoms. Most metals' empty p shells aren't projected on, so their neighbours' counts and shares take in part of that weight.", "These states are calculated without spin–orbit coupling, which would split Sb 5p.", "The remaining notes are on the crystal's structure and ground state.", "The magnetic orders were compared without spin–orbit coupling, which is strong on Rh, and can change which is lowest."], "caution": "The crystal's structure or ground state is in some doubt; see the notes after the results.", "values": {"filled_shells": {"Rh 4d": {"electrons_per_atom": 8.5, "centre_eV": -2.39, "lower_mark_eV": -4.8, "upper_mark_eV": -0.4}, "Cu 3d": {"electrons_per_atom": 9.7, "centre_eV": -2.56, "lower_mark_eV": -4.1, "upper_mark_eV": -1.0}, "Sb 5s": {"electrons_per_atom": 1.5, "centre_eV": -10.83, "lower_mark_eV": -11.6, "upper_mark_eV": -4.5}, "Sb 5p": {"electrons_per_atom": 3.2, "centre_eV": -5.1, "lower_mark_eV": -6.8, "upper_mark_eV": -1.8}}, "states_at_the_fermi_level_per_eV_per_atom": 1.04, "mean_states_per_eV_per_atom_in_ranges_from_the_fermi_level": {"−1.5 to 0 eV": 1.62, "−0.3 to 0 eV": 1.27, "0 to 0.3 eV": 0.85, "0 to 1.5 eV": 0.41}, "shares_at_the_fermi_level_percent": {"Rh 4d": 73, "Cu 3d": 20, "Sb 5p": 1, "the rest": 5}, "states_at_the_fermi_level_per_eV_per_atom_of_its_element": {"Rh 4d": 1.53, "Cu 3d": 0.51, "Sb 5s": 0.037, "Sb 5p": 0.14}}, "structure": {"cell": {"a": 4.233, "b": 12.692, "c": 5.971}, "sites": [["Rh", "4k", 0, 0, 0.2481], ["Rh", "8n", 0, 0.3311, 0.2429], ["Cu", "2b", 0.5, 0, 0], ["Cu", "4i", 0, 0.1636, 0], ["Cu", "4j", 0, 0.1723, 0.5], ["Sb", "2c", 0.5, 0, 0.5]], "relaxed_in": "r²SCAN", "starting_structure": "a calculated one from the Alexandria database"}, "ground_state": {"method": "r²SCAN", "program": "our DFT code", "energy_above_hull_meV_per_atom": 80, "magnetic_order": "ferromagnetic"}, "notes_on_the_results": {"notes": ["Within 1.5 eV of the Fermi level the density of states, per eV and atom and averaged over about 0.1 eV, is highest (2.60) at the lower end of that range. Within 1.5 eV of the Fermi level it is lowest (0.20) at +0.85 eV.", "The remaining notes are on the crystal's structure and ground state.", "DFT often gives a metal weak moments that the real one lacks, so this one's may not be real."]}, "run_times": {"this_property": ["Our DFT code, r²SCAN single point with density of states (12 atoms, 486 k-points, 2,816-point k-mesh for the density of states, spin-polarised): 2.2 min on 16 vCPUs (Intel Xeon)."]}}